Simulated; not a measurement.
{"film": "amorphous In–Ga oxide (In:Ga = 1:5)", "defect": "one added H", "method": "Plane-wave PAW DFT in VASP 6.6.1, with the potentials In_d, Ga_d_GW, Zn, O and H, at 450 eV, in a periodic amorphous cell of about 72 metal atoms, made self-consistent at the one k-point (¼, ¼, ¼). Each run begins with a rough one in PBEsol, which in a charged cell gives a BRMIX warning, as it starts from neutral atoms. Every run is a single point at a structure that r²SCAN relaxed in our DFT code, in a cell that a learned potential had quenched. A defect's structure is a minimum from a search about one site. It needn't be the lowest there, nor its charge the stable one. The cell has one defect for about 100 O, and a uniform background cancels any charge. Its O are matched to the perfect film's by the least movement, which also names any vacant site, and a distance from the defect is from the nearest of that site and its H. r²SCAN and LAK are meta-GGAs, and HSE06 is a screened hybrid. A quadrupole coupling, as NMR sees it, is C_Q = eQV_zz/h, where V_zz is the largest principal value in size of the electric field gradient at the nucleus, with the atoms at rest and no spin. η is that tensor's asymmetry, from 0 to 1, and near 1 the sign of C_Q means little. Q is 2.85783 for ²H, −25.58 for ¹⁷O, 772 for ¹¹⁵In, 107 for ⁷¹Ga and 122 for ⁶⁷Zn, in mb (Pyykkö, Mol. Phys. 116, 1328, 2018), the last good to 8%. The cores are frozen, so their polarisation is left out. The atoms described are any H, any hydroxyl's O, the nearest metal to any H on metal and, where electrons are trapped, the nearby metal or pair of metals whose spheres gain most s electrons in r²SCAN. Beside an H, those must also match the metals that hold the electrons in our DFT code. If that leaves no O or no metal, the most changed one is added, which is that within 4 Å whose 1s level the defect moves most, up or down. In, Ga and Zn count as bonded to O within 2.65, 2.35 and 2.5 Å, and to H within 2.45, 2.2 and 2.25, and H to O within 1.3.", "film's_making": "The film is modelled by 8 cubic, periodic and stoichiometric cells of 180 atoms, with no surface and no hydrogen of their own. A learned potential cooled each from a melt, at 10 K/ps from 1,900 to 700 K, at no pressure. r²SCAN relaxed the cells to zero pressure, though a cube keeps a shear stress of about 1 GPa, and aged them: it put a vacancy (neutral, and +2) or a proton at each O, or a hydride beside each metal atom, relaxed, undid that and relaxed again, and kept any form that was over 0.04 eV lower with no O–O or metal–metal bond. A wider search can still find lower ones. A sputtered or ALD film isn't made so, and its structure may differ.", "known_errors": "Against PySCF's r²SCAN with all electrons in 11 small molecules, the gradients at In, Ga and Zn were on average 10 to 12% too small with the usual potentials, and 2 to 4% with semicore ones, which free the next s and p shells. With either they were about 4% too small at O, and 3% too large at H. In four cells of amorphous InGaZnO₄, semicore potentials raised In's by 10%, Ga's by 9% and Zn's by 4%. No value here is corrected for that. In five defects' cells with the usual potentials, a cutoff of 600 eV or four k-points moved an element's in r²SCAN by under 1% on average. No larger cell was tried, and no second code has repeated a film.", "lab_check": "Against seven measured couplings of Zn, Ga and O in crystalline oxides and hydroxides, r²SCAN's median miss was 20%, which misses our bar of 15%, LAK's 20% and HSE06's 18%. r²SCAN's were 20 to 26% too small at three Ga, 43% at the one Zn, and up to 17% too large at three O. With semicore potentials, which we tried afterwards, its median miss was 18%. We found none at In or H, or in a film.", "series": "Quadrupole couplings: added H atoms in amorphous In–Ga oxide (In:Ga = 1:5)", "cell": {"name": "cell 4, site 73", "atoms_with_no_defect": "In12 Ga60 O108", "side_Å": 13.06, "film's_density_g/cm³": 5.5}, "charge": "+1", "hydrogen_is": "a hydroxyl", "atoms_within_4_Å_of_the_defect_or_described_below,_by_their_numbers_in_this_cell,_xyz_in_Å": "H 180: 0.00 0.00 0.00; O 149: 0.46 -0.13 0.87; O 118: -0.16 0.29 -1.53; Ga 69: 0.98 1.83 -1.23; Ga 63: 0.92 -1.16 -2.07; Ga 17: 2.11 -1.16 0.89; O 73: 0.89 2.52 0.49; In 2: -0.72 -1.43 2.27; Ga 61: 0.58 1.70 2.17; O 123: 2.05 -1.95 -0.82; Ga 51: -1.79 0.67 -2.51; O 74: -1.69 -2.60 0.69; O 177: -0.67 0.63 3.07; O 80: 2.55 0.99 -1.70; O 169: -0.39 -2.49 -2.16; O 111: 1.37 -2.11 2.23; O 114: -2.04 2.39 -1.96; O 98: 2.06 0.94 2.98; Ga 26: -1.12 -3.51 -0.76; O 144: 3.67 -0.22 0.81; O 130: -3.76 0.92 -0.39; O 147: 0.56 2.99 -2.55", "nuclei": [{"nucleus": "²H of atom 180", "is": "a hydroxyl's H", "neighbours_(and_how_many_O_each_metal_has)": "nearest O at 0.995 and 1.57 Å; its O has Ga at 1.95 Å (4 O), Ga at 2.24 Å (5 O), In at 2.24 Å (6 O)", "C_Q_MHz": {"r²SCAN": 0.194, "LAK": 0.191, "HSE06": 0.195}, "η": {"r²SCAN": 0.01, "LAK": 0.01, "HSE06": 0.01}}, {"nucleus": "¹⁷O of atom 149", "is": "a hydroxyl's O", "neighbours_(and_how_many_O_each_metal_has)": "Ga at 1.95 Å (4 O), Ga at 2.24 Å (5 O), In at 2.24 Å (6 O); H at 0.995 Å", "from_the_defect_Å": 0.99, "in_the_perfect_film": "Ga at 1.85 Å (4 O), Ga at 1.99 Å (5 O), In at 2.25 Å (6 O)", "moved_from_there_Å": 0.19, "in_the_perfect_film_in_r²SCAN": {"C_Q_MHz": 3.62, "η": 0.52}, "C_Q_MHz": {"r²SCAN": -4.02, "LAK": -4.23, "HSE06": -4.06}, "η": {"r²SCAN": 0.54, "LAK": 0.5, "HSE06": 0.54}}, {"nucleus": "⁷¹Ga of atom 17", "is": "the most changed metal within 4 Å", "neighbours": "O at 1.81, 1.82, 1.89 and 1.95 Å; nearest metal In at 3.16 Å", "from_the_defect_Å": 2.56, "in_the_perfect_film": "O at 1.83, 1.84, 1.85 and 1.91 Å; nearest metal In at 3.05 Å", "moved_from_there_Å": 0.12, "in_the_perfect_film_in_r²SCAN": {"C_Q_MHz": -18.4, "η": 0.62}, "C_Q_MHz": {"r²SCAN": -26.5, "LAK": -26.6, "HSE06": -27.8}, "η": {"r²SCAN": 0.76, "LAK": 0.76, "HSE06": 0.75}}], "other_atoms_within_4_Å": {"columns": "the atom (and its neighbours), its distance from the defect in Å, C_Q in MHz in the perfect film in r²SCAN, the same here in r²SCAN, LAK and HSE06, and η here in r²SCAN", "rows": ["O 118 (Ga3) 1.57 6.67 4.32 4.08 4.48 0.12", "Ga 69 (4 O) 2.42 -12.2 17.7 17.8 18.3 0.43", "Ga 63 (4 O) 2.55 18.8 16.8 16.8 17.2 0.82", "O 73 (Ga3) 2.72 5.31 5.73 5.23 6.01 0.34", "In 2 (6 O) 2.77 -120 -120 -118 -126 0.76", "Ga 61 (5 O) 2.81 -12.7 -14.2 -14.3 -14.7 0.80", "O 123 (Ga3) 2.95 5.31 5.46 5.15 5.65 0.17", "Ga 51 (4 O) 3.15 16.9 -19.4 -19.4 -20.5 0.81", "O 74 (InGa2) 3.17 5.31 5.25 4.78 5.52 0.48", "O 177 (InGa2) 3.20 4.81 5.15 4.75 5.41 0.41", "O 80 (InGa2) 3.22 5.08 5.19 4.90 5.37 0.65", "O 169 (Ga3) 3.32 5.57 5.78 5.33 6.02 0.14", "O 111 (InGa2) 3.37 -4.34 -4.83 -4.52 -5.00 0.72", "O 114 (InGa2) 3.71 4.45 4.55 4.15 4.78 0.47", "O 98 (InGa2) 3.74 5.14 5.06 4.72 5.29 0.22", "Ga 26 (4 O) 3.76 -20.1 -20.2 -20.2 -21.2 0.40", "O 144 (In2Ga) 3.76 5.71 5.67 5.17 5.96 0.39", "O 130 (Ga2) 3.89 5.10 4.50 4.17 4.67 0.81", "O 147 (InGa2) 3.97 4.29 4.39 -4.06 4.64 0.95"]}, "run_times": ["r²SCAN ground state, with core levels and field gradients, in VASP, 2 runs (180 to 181 atoms): 505 to 686 s each on 16 vCPUs (AMD EPYC, Intel Xeon).", "LAK ground state, with core levels and field gradients, in VASP (181 atoms): 1,005 s on 16 vCPUs (AMD EPYC).", "HSE06 ground state, with core levels and field gradients, in VASP (181 atoms): 3,797 s on 16 vCPUs (Intel Xeon)."]}